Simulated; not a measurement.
{"formula": "La3RuCu", "space_group": "C2/m", "property": "plasma frequency and Fermi velocity", "method": {"name": "r²SCAN", "program": "The DFT code and BoltzTraP2 26.3.1", "known_error": "In our tests on 28 metals, its plasma frequencies missed the measured ones by 13% in the median and were mostly too high, most of all in the magnets Fe and FeSn, at 1.7 and 2.6 times the measured."}, "notes": ["BoltzTraP2 interpolated the bands from 1581 irreducible k-points. The sums over the Fermi surface are at 300 K, without spin–orbit coupling. The plasma frequency is Drude's, unscreened. All electrons are taken to have one mean free path λ, which isn't calculated. Correlations that make electrons heavier are left out."], "values": {"plasma_frequency_eV": 2.27, "rms_fermi_velocity_1e5_m_per_s": 2.87, "resistivity_times_mean_free_path_1e-16_ohm_m2": 29.8, "lowest_plasma_frequency_eV": 2.05, "highest_plasma_frequency_eV": 2.5, "resistivity_times_mean_free_path_along_best_axis_1e-16_ohm_m2": 24.4, "resistivity_times_mean_free_path_along_worst_axis_1e-16_ohm_m2": 38.3}, "structure": {"cell": {"a": 10.761, "b": 6.608, "c": 8.533, "beta": 117.81}, "sites": [["La", "4i", 0.0432, 0, 0.2811], ["La", "4i", 0.3034, 0, 0.1336], ["La", "4i", 0.3218, 0, 0.7074], ["Ru", "4g", 0, 0.2577, 0], ["Cu", "4h", 0, 0.319, 0.5]], "relaxed_in": "r²SCAN", "starting_structure": "a calculated one from the Alexandria database"}, "ground_state": {"method": "r²SCAN", "program": "dft", "energy_above_hull_meV_per_atom": 70, "magnetic_order": "none"}, "notes_on_the_results": {"notes": ["The plasma frequency is 2.50 eV along b, 2.24 at 10° from [10−1] and 2.05 at 5° from [101], with a root mean square of 2.27. On their own k-mesh, these sums have 0.64 states per eV and atom at the Fermi level.", "The resistivity times λ is 24.4 × 10⁻¹⁶ Ω m² along b, 30.0 at 2° from [10−1] and 38.3 at 13° from [101], with a harmonic mean of 29.8."]}, "run_times": {"this_property": ["r²SCAN single point with band energies, 8 runs (10 atoms, 196 k-points): from 14 s (bands at 320 k-points) to 62 s (bands at 791 k-points) on 16 vCPUs, summing to 5.0 min.", "BoltzTraP2, band interpolation and Boltzmann transport, 4 runs (10 atoms, 8 bands): from 2 s (85 irreducible k-points) to 8 s (1,581 irreducible k-points) on 4 vCPUs (AMD EPYC), summing to 14 s.", "Together these used 81 vCPU-minutes."]}}